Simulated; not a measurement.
{"formula": "La2IrAg", "space_group": "P2_1/m", "property": "relaxed structure and formation energy", "method": {"name": "r²SCAN", "program": "our DFT code", "known_error": "On alloys and other crystals with few anions or none in our tests, it missed measured formation enthalpies by 0.05 eV per atom and volumes by 1.5% on average. Its competing phases and elements may have used any of our builds. Put on one zero, their energies agreed within 0.13 meV per atom in nine of ten, but about one magnetic run in fifty ended in another state."}, "notes": ["A learned potential took the relaxation's first steps, and DFT finished it. No distortion of lower symmetry was looked for, except any that an order of spins or orbitals brings, so the crystal may be unstable against one.", "The values with spin–orbit coupling rest on a further run, with no atom moved. All the others leave it out. In our tests on six compounds, our DFT code and VASP differed by 0.01 eV per atom on average in the coupling's effect on the formation energy.", "The hull is built from a list of measured and predicted phases of these elements, in the same method. Most of those were relaxed by a learned potential and then loosely by DFT, which in a few left the potential's cell as it was.", "In our tests the cohesive energies of 22 transition metals missed by 0.4 eV per atom on average, and a compound carries its elements' errors in proportion.", "The states at the Fermi level are averaged over about 0.1 eV.", "A label such as La1 counts that element's sites, in the structure's order.", "The formation energy is relative to double hcp La, fcc Ir and fcc Ag."], "caution": "Some of these results are doubtful; see the notes after them.", "values": {"formation_energy_eV_per_atom": -0.614, "energy_above_hull_meV_per_atom": 0, "cohesive_energy_eV_per_atom": 5.08, "band_gap_eV": 0.0, "states_at_fermi_level_per_eV_per_atom": 0.66, "unenhanced_sommerfeld_coefficient_mJ_per_K2_per_mol_of_atoms": 1.55, "density_g_per_cm3": 8.91, "volume_Å3_per_atom": 26.91, "magnetic_order": "none", "formation_energy_with_spin_orbit_eV_per_atom": -0.6, "band_gap_with_spin_orbit_eV": 0.0, "states_at_fermi_level_with_spin_orbit_per_eV_per_atom": 0.63, "dimensions_of_bonding": 3, "is_polar": false, "nearest_neighbours_Å": {"Ag–Ag": 2.85, "La–Ir": 2.9}, "neighbours": {"La1": "4 Ir (2 at 2.95, 1 at 2.99 and 1 at 3.43 Å), 3 Ag (2 at 3.28 and 1 at 3.33 Å) and 7 La at 3.68 to 4.02 Å", "La2": "3 Ir (2 at 2.90 and 1 at 3.07 Å), 4 Ag (2 at 3.34, 1 at 3.42 and 1 at 3.43 Å) and 5 La (1 at 3.68, 2 at 3.82 and 2 at 4.02 Å)", "Ir": "7 La at 2.90 to 3.43 Å and 2 Ir at 3.20 Å", "Ag": "2 Ag at 2.85 Å (103° apart) and 7 La at 3.28 to 3.43 Å"}, "lowest_mixture_of_other_formulas": [{"formula": "La4Ir2Ag", "space_group": "Pnma", "share_of_atoms": 0.736, "formation_energy_eV_per_atom": -0.65, "structure_is_by_analogy": true}, {"formula": "La14Ag51", "space_group": "P-6", "share_of_atoms": 0.185, "formation_energy_eV_per_atom": -0.253, "structure_is_from": "the Materials Project"}, {"formula": "LaIr", "space_group": "P6_3/mmc", "share_of_atoms": 0.08, "formation_energy_eV_per_atom": -0.8, "structure_is_from": "Alexandria"}], "energy_above_that_mixture_meV_per_atom": -25}, "structure": {"cell": {"a": 6.168, "b": 4.476, "c": 8.37, "beta": 111.3}, "sites": [["La", "2e", 0.2174, 0.25, 0.1577], ["La", "2e", 0.2463, 0.25, 0.726], ["Ir", "2e", 0.6978, 0.25, 0.0427], ["Ag", "2e", 0.6538, 0.25, 0.5355]], "relaxed_in": "r²SCAN", "before_relaxation": {"source": "a guess, made by putting other elements into another crystal's structure, and relaxing or resizing it with learned potentials", "space_group": "P2_1/m", "cell": {"a": 6.117, "b": 4.429, "c": 8.328, "beta": 110.49}, "sites": [["La", "2e", 0.2212, 0.25, 0.1539], ["La", "2e", 0.2397, 0.25, 0.7193], ["Ir", "2e", 0.6941, 0.25, 0.0451], ["Ag", "2e", 0.6563, 0.25, 0.54]]}}, "notes_on_the_results": {"notes": ["Learned potentials relaxed some other structures of this formula and put them higher, and DFT didn't calculate them, so one may still be lower. The nearest are in space groups Pnma and Fm-3m, and are estimated to lie about 40 and 120 meV per atom higher.", "The relaxed crystal is itself among the listed phases, one built by analogy with a form of La₂CoAg.", "No lower state came from starting with parallel or opposed spins."]}, "run_times": {"relaxation_and_ground_state": ["The learned potential PET-MAD, first guess at the structure, which DFT may not use (8 atoms): 11 s on 4 vCPUs (Intel Xeon).", "Our DFT code, r²SCAN single point, 9 runs (8 atoms): from 17 s (168 k-points, light settings) to 46 s (168 k-points, spin-polarised, light settings) on 4 vCPUs (AMD EPYC), summing to 4.3 min.", "Our DFT code, r²SCAN single point, 3 runs: from 13 s (8 atoms, 420 k-points) to 23 s (16 atoms, 84 k-points, spin-polarised, light settings) on 16 vCPUs (AMD EPYC), summing to 58 s.", "Our DFT code, r²SCAN relaxation (8 atoms, 200 k-points, 7 steps): 16 s on 16 vCPUs (AMD EPYC).", "Our DFT code, r²SCAN single point with band energies (8 atoms, 200 k-points, bands at 311 k-points): 19 s on 16 vCPUs (AMD EPYC).", "Our DFT code, r²SCAN single point with density of states (8 atoms, 96 k-points, 768-point k-mesh for the density of states): 12 s on 16 vCPUs (AMD EPYC).", "Our DFT code, r²SCAN+SOC single point with density of states (8 atoms, 96 k-points, 768-point k-mesh for the density of states): 46 s on 16 vCPUs (AMD EPYC).", "Together these used 58 vCPU-minutes."]}}